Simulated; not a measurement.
{"formula": "NbP3O9", "space_group": "Cc", "property": "Bader charges", "method": {"name": "r²SCAN, with Bader's analysis of the density", "program": "our DFT code", "known_error": "In our tests on over 100 crystals, our DFT code's and VASP's mean charges of an element differed by 0.01 e in the median, and by about 0.3 e at most, in perchlorates, where our DFT code's match a calculation with all the electrons."}, "notes": ["Sites are numbered by element in the order of the structure's list, and are given only where an element's atoms differ by 0.05 e or more.", "A Bader charge is not an oxidation state: in a salt it's usually smaller, and in an alloy it also counts how the atoms share the space.", "Our own script averages the atoms' charges, and gives any maximum of the density on a bond between two like atoms of a non-metal or metalloid to those atoms.", "The remaining notes are on the crystal's structure and ground state.", "r²SCAN can choose the wrong magnetic order, or give one to a crystal that really has none."], "caution": "The crystal's structure or ground state is in some doubt; see the notes after the results.", "values": {"mean_charges_e": {"Nb": 2.23, "P": 3.9, "O": -1.55}, "charges_of_unlike_sites_e": {"O1": -1.53, "O2": -1.51, "O3": -1.52, "O4": -1.61, "O5": -1.61, "O6": -1.61, "O7": -1.51, "O8": -1.52, "O9": -1.52}, "mean_basin_volumes_Å3": {"Nb": 12.9, "P": 2.9, "O": 16.7}}, "structure": {"cell": {"a": 13.776, "b": 6.635, "c": 9.736, "beta": 127.55}, "sites": [["Nb", "4a", 0, 0.2377, 0], ["P", "4a", 0.1443, 0.4126, 0.8256], ["P", "4a", 0.2569, 0.0681, 0.7661], ["P", "4a", 0.3553, 0.3983, 0.6715], ["O", "4a", 0.045, 0.339, 0.8303], ["O", "4a", 0.1085, 0.479, 0.1658], ["O", "4a", 0.1398, 0.0159, 0.1109], ["O", "4a", 0.2347, 0.2325, 0.863], ["O", "4a", 0.2323, 0.4437, 0.4853], ["O", "4a", 0.3239, 0.1809, 0.7022], ["O", "4a", 0.346, 0.0771, 0.4025], ["O", "4a", 0.3697, 0.462, 0.3032], ["O", "4a", 0.461, 0.3802, 0.668]], "relaxed_in": "r²SCAN", "starting_structure": "a calculated one from the Alexandria database"}, "ground_state": {"method": "r²SCAN", "program": "our DFT code", "energy_above_hull_meV_per_atom": 76, "magnetic_order": "ferromagnetic", "kind_of_order_is_decided_in_this_method": false}, "notes_on_the_results": {"notes": ["The basins leave out 3% of the cell, where the density is under 0.001 electrons per bohr³.", "The remaining notes are on the crystal's structure and ground state.", "The magnetic order is undecided, since the lowest states are too close to rank with confidence.", "The gap depends on the order: in r²SCAN and on the same k-points, another state, with opposed spins and no net moment, has a gap that is 0.08 eV wider.", "Without a U, the gap in r²SCAN of a compound with moments on an open d shell can be several times too narrow."]}, "run_times": {"this_property": ["Our DFT code, r²SCAN single point with Bader charges (26 atoms, 144 k-points, spin-polarised): 92 s on 16 vCPUs (AMD EPYC)."]}}